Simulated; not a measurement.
{"material": "amorphous Al₀.₆P₀.₄O₁.₃₈N₀.₃₅ on GaN", "family": "amorphous insulators on GaN and silicon carbide", "design": {"channel": "GaN", "host": "Al", "guest": "P", "share": 0.4, "nitrogen": 0.2}, "what": "one periodic stack of amorphous Al₀.₆P₀.₄O₁.₃₈N₀.₃₅ and GaN(0001), with two interfaces", "formula": "Al27Ga120H18N137O69P18", "method": "Quenched from the melt with the learned potential PET-MAD, and partly relaxed in r²SCAN with the channel's inner planes held. The barriers use this stack's line-up, HSE06 edges for the channel, and dielectric-dependent PBE0 edges for the vibrating glass. The channel is two mirrored halves, whose backs are capped with hydrogen and face each other across a gap.", "check_against_measurements": {"summary": "Barriers for holes were compared with 18 photoemission values from three groups, mostly of simple oxides on GaN. A change of insulator within one group's values was 0.63 eV off, against 1.03 eV for predicting no change, but among the metal oxides alone it was hardly better than predicting no change. Barriers for electrons failed the same check (1.6 eV off, no better than no change), and oxynitrides, the interface's own dipole and the other properties are unchecked.", "properties": {"barrier for holes": {"bar": "missed, with an error in a change of 0.63 eV, where 0.5 was allowed and predicting no change gives 1.03", "least_change_taken_as_resolved": "0.65 eV"}}, "failed": {"barrier for electrons": "an error in a change of 1.63 eV, against a bar of 0.50 and 1.60 for predicting no change"}}, "known_limit": "Against 12 measured cases on GaN and SiC, ten of this method's conduction edges were within about 0.8 eV, as often high as low. MgO's was about 3 eV too low, and that of an oxide of Al and Ti 1.5 eV too high. So a change in the barrier for electrons between insulators was no better than predicting none.", "caveats": ["By our own rule, a cell is partly crystallised if its cations' strongest Bragg peak is over half a perfect crystal's. Glassy ones have 0.15 to 0.4 of it, and some lie between.", "The hybrid's gaps of these glasses can miss those of real films by about 2 eV either way. Silica's is 9.9 eV against a measured 8.9 (Afanas'ev and Stesmans, 2000), and MgO's barriers on GaN are 2.3 eV for holes and 0.1 for electrons, against a measured 1.2 and 2.8 (Supardan and colleagues, 2019)."], "against_photoemission": "This very pair wasn't compared. In the check's Al₂O₃ on GaN, the insulator's conduction edge over the channel's valence edge is 0.13 eV above the median of 3 series of measurements (whose values span 0.8 eV), and the barrier for holes is within 0.1 eV of the median of 2 series of measurements (whose values span 0.8 eV). In the check's Al₀.₆₄Ti₀.₃₆O₁.₆₈ on GaN, the insulator's conduction edge over the channel's valence edge is 1.55 eV above one group's measured value, and the barrier for holes is 0.66 eV above one group's measured value. Nitrogen moves the valence edge, and this design may miss by another amount.", "quench_ps": 13.8, "partly_crystallised": false, "strongest_bragg_peak_of_the_cations": 0.245, "barriers_ev": {"electrons": 3.841, "holes": 0.373}, "r2scan_gap_at_one_k_point_ev": 0.715, "largest_force_left_ev_angstrom": 0.022, "structure_from_learned_potential": {"lattice_angstrom": [[9.567, 5.524, 0.0], [-9.567, 5.524, 0.0], [0.0, 0.0, 47.178]], "sites_fractional": [["Ga", 0.0071, 0.5168, 0.5934], ["Ga", 0.1738, 0.8428, 0.5945], ["Ga", 0.9972, 0.9994, 0.5925], ["Ga", 0.1663, 0.3386, 0.5933], ["Ga", 0.3376, 0.6743, 0.5964], ["Ga", 0.3325, 0.1699, 0.5936], ["Ga", 0.4995, 0.5025, 0.5942], ["Ga", 0.6545, 0.8297, 0.5933], ["Ga", 0.5084, 0.0016, 0.5945], ["Ga", 0.6713, 0.3443, 0.5954], ["Ga", 0.8357, 0.6756, 0.5937], ["Ga", 0.8344, 0.1739, 0.5954], ["N", 0.1733, 0.6765, 0.5796], ["N", 0.3424, 0.0086, 0.5816], ["N", 0.1636, 0.1688, 0.5805], ["N", 0.3349, 0.5053, 0.5818], ["N", 0.4951, 0.8358, 0.5784], ["N", 0.5018, 0.3357, 0.5811], ["N", 0.6669, 0.6686, 0.5809], ["N", 0.8286, 0.0027, 0.582], ["N", 0.6697, 0.1766, 0.5823], ["N", 0.8349, 0.5085, 0.5811], ["N", 0.003, 0.8351, 0.5801], ["N", 0.0016, 0.3429, 0.5814], ["Ga", 0.1684, 0.6683, 0.5393], ["Ga", 0.3348, 0.0006, 0.5398], ["Ga", 0.1664, 0.167, 0.5391], ["Ga", 0.3338, 0.5019, 0.5399], ["Ga", 0.4983, 0.8331, 0.5385], ["Ga", 0.5006, 0.3334, 0.5396], ["Ga", 0.6666, 0.6668, 0.5393], ["Ga", 0.8322, 0.0005, 0.5398], ["Ga", 0.6668, 0.1679, 0.5401], ["Ga", 0.8336, 0.5009, 0.5395], ["Ga", 0.0008, 0.8328, 0.539], ["Ga", 0.0002, 0.3348, 0.5397], ["N", 0.0, 0.5, 0.5261], ["N", 0.1667, 0.8333, 0.5261], ["N", 0.0, 0.0, 0.5261], ["N", 0.1667, 0.3333, 0.5261], ["N", 0.3333, 0.6667, 0.5261], ["N", 0.3333, 0.1667, 0.5261], ["N", 0.5, 0.5, 0.5261], ["N", 0.6667, 0.8333, 0.5261], ["N", 0.5, 0.0, 0.5261], ["N", 0.6667, 0.3333, 0.5261], ["N", 0.8333, 0.6667, 0.5261], ["N", 0.8333, 0.1667, 0.5261], ["Ga", 0.0, 0.5, 0.4846], ["Ga", 0.1667, 0.8333, 0.4846], ["Ga", 0.0, 0.0, 0.4846], ["Ga", 0.1667, 0.3333, 0.4846], ["Ga", 0.3333, 0.6667, 0.4846], ["Ga", 0.3333, 0.1667, 0.4846], ["Ga", 0.5, 0.5, 0.4846], ["Ga", 0.6667, 0.8333, 0.4846], ["Ga", 0.5, 0.0, 0.4846], ["Ga", 0.6667, 0.3333, 0.4846], ["Ga", 0.8333, 0.6667, 0.4846], ["Ga", 0.8333, 0.1667, 0.4846], ["N", 0.1667, 0.6667, 0.471], ["N", 0.3333, 1.0, 0.471], ["N", 0.1667, 0.1667, 0.471], ["N", 0.3333, 0.5, 0.471], ["N", 0.5, 0.8333, 0.471], ["N", 0.5, 0.3333, 0.471], ["N", 0.6667, 0.6667, 0.471], ["N", 0.8333, 1.0, 0.471], ["N", 0.6667, 0.1667, 0.471], ["N", 0.8333, 0.5, 0.471], ["N", 0.0, 0.8333, 0.471], ["N", 1.0, 0.3333, 0.471], ["Ga", 0.1667, 0.6667, 0.4296], ["Ga", 0.3333, 1.0, 0.4296], ["Ga", 0.1667, 0.1667, 0.4296], ["Ga", 0.3333, 0.5, 0.4296], ["Ga", 0.5, 0.8333, 0.4296], ["Ga", 0.5, 0.3333, 0.4296], ["Ga", 0.6667, 0.6667, 0.4296], ["Ga", 0.8333, 1.0, 0.4296], ["Ga", 0.6667, 0.1667, 0.4296], ["Ga", 0.8333, 0.5, 0.4296], ["Ga", 0.0, 0.8333, 0.4296], ["Ga", 1.0, 0.3333, 0.4296], ["N", 0.0, 0.5, 0.416], ["N", 0.1667, 0.8333, 0.416], ["N", 0.0, 0.0, 0.416], ["N", 0.1667, 0.3333, 0.416], ["N", 0.3333, 0.6667, 0.416], ["N", 0.3333, 0.1667, 0.416], ["N", 0.5, 0.5, 0.416], ["N", 0.6667, 0.8333, 0.416], ["N", 0.5, 0.0, 0.416], ["N", 0.6667, 0.3333, 0.416], ["N", 0.8333, 0.6667, 0.416], ["N", 0.8333, 0.1667, 0.416], ["Ga", 0.0, 0.5, 0.3745], ["Ga", 0.1667, 0.8333, 0.3745], ["Ga", 0.0, 0.0, 0.3745], ["Ga", 0.1667, 0.3333, 0.3745], ["Ga", 0.3333, 0.6667, 0.3745], ["Ga", 0.3333, 0.1667, 0.3745], ["Ga", 0.5, 0.5, 0.3745], ["Ga", 0.6667, 0.8333, 0.3745], ["Ga", 0.5, 0.0, 0.3745], ["Ga", 0.6667, 0.3333, 0.3745], ["Ga", 0.8333, 0.6667, 0.3745], ["Ga", 0.8333, 0.1667, 0.3745], ["N", 0.1667, 0.6667, 0.3609], ["N", 0.3333, 1.0, 0.3609], ["N", 0.1667, 0.1667, 0.3609], ["N", 0.3333, 0.5, 0.3609], ["N", 0.5, 0.8333, 0.3609], ["N", 0.5, 0.3333, 0.3609], ["N", 0.6667, 0.6667, 0.3609], ["N", 0.8333, 1.0, 0.3609], ["N", 0.6667, 0.1667, 0.3609], ["N", 0.8333, 0.5, 0.3609], ["N", 0.0, 0.8333, 0.3609], ["N", 1.0, 0.3333, 0.3609], ["H", 0.3333, 1.0, 0.3393], ["H", 0.1667, 0.1667, 0.3393], ["H", 0.3333, 0.5, 0.3393], ["H", 0.5, 0.8333, 0.3393], ["H", 0.6667, 0.6667, 0.3393], ["H", 0.6667, 0.1667, 0.3393], ["H", 0.8333, 0.5, 0.3393], ["H", 0.0, 0.8333, 0.3393], ["H", 1.0, 0.3333, 0.3393], ["Ga", 0.0056, 0.4995, 0.0001], ["Ga", 0.1671, 0.8293, 0.002], ["Ga", 0.9963, 0.9896, 0.0004], ["Ga", 0.1607, 0.327, 0.0009], ["Ga", 0.3479, 0.6698, 0.0011], ["Ga", 0.3325, 0.1619, 0.0], ["Ga", 0.4919, 0.4938, 0.9982], ["Ga", 0.6502, 0.8247, 0.9966], ["Ga", 0.4971, 0.9995, 0.9989], ["Ga", 0.6718, 0.3339, 0.9997], ["Ga", 0.8298, 0.6655, 0.0024], ["Ga", 0.8293, 0.1553, 0.006], ["N", 0.1737, 0.6629, 0.0135], ["N", 0.3344, 0.0006, 0.0147], ["N", 0.1634, 0.1607, 0.0123], ["N", 0.3272, 0.492, 0.0138], ["N", 0.5021, 0.8422, 0.0151], ["N", 0.502, 0.3316, 0.0122], ["N", 0.6583, 0.6617, 0.0129], ["N", 0.831, 0.99, 0.0143], ["N", 0.666, 0.1646, 0.013], ["N", 0.8381, 0.5008, 0.0131], ["N", 0.9983, 0.828, 0.0151], ["N", 0.9941, 0.3272, 0.0143], ["Ga", 0.1684, 0.6666, 0.055], ["Ga", 0.3341, 0.0003, 0.0553], ["Ga", 0.1663, 0.1655, 0.0547], ["Ga", 0.3332, 0.4994, 0.0551], ["Ga", 0.5011, 0.8353, 0.0554], ["Ga", 0.5002, 0.3336, 0.0544], ["Ga", 0.6646, 0.6665, 0.0545], ["Ga", 0.8328, 0.9967, 0.0555], ["Ga", 0.6648, 0.1658, 0.0553], ["Ga", 0.8343, 0.5003, 0.055], ["Ga", 0.0001, 0.8329, 0.0558], ["Ga", 0.0002, 0.3337, 0.0559], ["N", 0.0, 0.5, 0.0686], ["N", 0.1667, 0.8333, 0.0686], ["N", 0.0, 0.0, 0.0686], ["N", 0.1667, 0.3333, 0.0686], ["N", 0.3333, 0.6667, 0.0686], ["N", 0.3333, 0.1667, 0.0686], ["N", 0.5, 0.5, 0.0686], ["N", 0.6667, 0.8333, 0.0686], ["N", 0.5, 0.0, 0.0686], ["N", 0.6667, 0.3333, 0.0686], ["N", 0.8333, 0.6667, 0.0686], ["N", 0.8333, 0.1667, 0.0686], ["Ga", 0.0, 0.5, 0.1101], ["Ga", 0.1667, 0.8333, 0.1101], ["Ga", 0.0, 0.0, 0.1101], ["Ga", 0.1667, 0.3333, 0.1101], ["Ga", 0.3333, 0.6667, 0.1101], ["Ga", 0.3333, 0.1667, 0.1101], ["Ga", 0.5, 0.5, 0.1101], ["Ga", 0.6667, 0.8333, 0.1101], ["Ga", 0.5, 0.0, 0.1101], ["Ga", 0.6667, 0.3333, 0.1101], ["Ga", 0.8333, 0.6667, 0.1101], ["Ga", 0.8333, 0.1667, 0.1101], ["N", 0.1667, 0.6667, 0.1237], ["N", 0.3333, 1.0, 0.1237], ["N", 0.1667, 0.1667, 0.1237], ["N", 0.3333, 0.5, 0.1237], ["N", 0.5, 0.8333, 0.1237], ["N", 0.5, 0.3333, 0.1237], ["N", 0.6667, 0.6667, 0.1237], ["N", 0.8333, 1.0, 0.1237], ["N", 0.6667, 0.1667, 0.1237], ["N", 0.8333, 0.5, 0.1237], ["N", 0.0, 0.8333, 0.1237], ["N", 1.0, 0.3333, 0.1237], ["Ga", 0.1667, 0.6667, 0.1652], ["Ga", 0.3333, 1.0, 0.1652], ["Ga", 0.1667, 0.1667, 0.1652], ["Ga", 0.3333, 0.5, 0.1652], ["Ga", 0.5, 0.8333, 0.1652], ["Ga", 0.5, 0.3333, 0.1652], ["Ga", 0.6667, 0.6667, 0.1652], ["Ga", 0.8333, 1.0, 0.1652], ["Ga", 0.6667, 0.1667, 0.1652], ["Ga", 0.8333, 0.5, 0.1652], ["Ga", 0.0, 0.8333, 0.1652], ["Ga", 1.0, 0.3333, 0.1652], ["N", 0.0, 0.5, 0.1787], ["N", 0.1667, 0.8333, 0.1787], ["N", 0.0, 0.0, 0.1787], ["N", 0.1667, 0.3333, 0.1787], ["N", 0.3333, 0.6667, 0.1787], ["N", 0.3333, 0.1667, 0.1787], ["N", 0.5, 0.5, 0.1787], ["N", 0.6667, 0.8333, 0.1787], ["N", 0.5, 0.0, 0.1787], ["N", 0.6667, 0.3333, 0.1787], ["N", 0.8333, 0.6667, 0.1787], ["N", 0.8333, 0.1667, 0.1787], ["Ga", 0.0, 0.5, 0.2202], ["Ga", 0.1667, 0.8333, 0.2202], ["Ga", 0.0, 0.0, 0.2202], ["Ga", 0.1667, 0.3333, 0.2202], ["Ga", 0.3333, 0.6667, 0.2202], ["Ga", 0.3333, 0.1667, 0.2202], ["Ga", 0.5, 0.5, 0.2202], ["Ga", 0.6667, 0.8333, 0.2202], ["Ga", 0.5, 0.0, 0.2202], ["Ga", 0.6667, 0.3333, 0.2202], ["Ga", 0.8333, 0.6667, 0.2202], ["Ga", 0.8333, 0.1667, 0.2202], ["N", 0.1667, 0.6667, 0.2338], ["N", 0.3333, 1.0, 0.2338], ["N", 0.1667, 0.1667, 0.2338], ["N", 0.3333, 0.5, 0.2338], ["N", 0.5, 0.8333, 0.2338], ["N", 0.5, 0.3333, 0.2338], ["N", 0.6667, 0.6667, 0.2338], ["N", 0.8333, 1.0, 0.2338], ["N", 0.6667, 0.1667, 0.2338], ["N", 0.8333, 0.5, 0.2338], ["N", 0.0, 0.8333, 0.2338], ["N", 1.0, 0.3333, 0.2338], ["H", 0.3333, 1.0, 0.2554], ["H", 0.1667, 0.1667, 0.2554], ["H", 0.3333, 0.5, 0.2554], ["H", 0.5, 0.8333, 0.2554], ["H", 0.6667, 0.6667, 0.2554], ["H", 0.6667, 0.1667, 0.2554], ["H", 0.8333, 0.5, 0.2554], ["H", 0.0, 0.8333, 0.2554], ["H", 1.0, 0.3333, 0.2554], ["Al", 0.523, 0.0183, 0.9223], ["O", 0.5827, 0.9856, 0.6297], ["Al", 0.2012, 0.8814, 0.8869], ["O", 0.8033, 0.6855, 0.9639], ["Al", 0.0653, 0.5345, 0.6967], ["O", 0.0351, 0.3697, 0.9177], ["O", 0.9815, 0.7808, 0.9258], ["O", 0.9808, 0.392, 0.6722], ["N", 0.0843, 0.4423, 0.8221], ["O", 0.5305, 0.7384, 0.626], ["O", 0.2678, 0.6578, 0.6335], ["Al", 0.3435, 0.4159, 0.768], ["O", 0.7544, 0.9086, 0.6406], ["Al", 0.8884, 0.7121, 0.8036], ["N", 0.4883, 0.0523, 0.8151], ["O", 0.6226, 0.506, 0.6864], ["O", 0.5332, 0.4952, 0.8516], ["P", 0.7384, 0.9518, 0.9324], ["P", 0.92, 0.0166, 0.8063], ["O", 0.1243, 0.3169, 0.9622], ["O", 0.833, 0.4502, 0.9161], ["P", 0.0195, 0.0177, 0.6904], ["O", 0.8433, 0.6341, 0.7712], ["N", 0.6844, 0.7529, 0.8679], ["P", 0.6985, 0.3347, 0.9294], ["N", 0.1509, 0.3401, 0.7648], ["Al", 0.137, 0.9059, 0.8194], ["O", 0.8627, 0.2339, 0.869], ["O", 0.7502, 0.6108, 0.8996], ["O", 0.9155, 0.0462, 0.7751], ["N", 0.8934, 0.8649, 0.681], ["O", 0.3333, 0.1453, 0.9603], ["O", 0.0186, 0.1723, 0.8204], ["N", 0.4031, 0.7816, 0.7363], ["O", 0.7194, 0.9551, 0.9645], ["O", 0.4843, 0.2433, 0.7089], ["N", 0.3849, 0.5945, 0.7629], ["O", 0.3001, 0.1659, 0.6326], ["O", 0.493, 0.2822, 0.8128], ["Al", 0.6542, 0.5115, 0.6516], ["O", 0.6017, 0.6915, 0.8173], ["N", 0.6964, 0.24, 0.6859], ["O", 0.7138, 0.3953, 0.6354], ["O", 0.0572, 0.723, 0.8109], ["P", 0.8916, 0.812, 0.9447], ["O", 0.2841, 0.73, 0.7898], ["N", 0.4775, 0.8463, 0.8469], ["O", 0.6061, 0.9185, 0.9162], ["O", 0.0106, 0.0459, 0.7216], ["P", 0.1156, 0.4313, 0.9447], ["O", 0.4521, 0.3916, 0.7442], ["O", 0.4375, 0.0871, 0.6669], ["O", 0.4374, 0.5873, 0.7094], ["Al", 0.3233, 0.3272, 0.6477], ["O", 0.1597, 0.0256, 0.6833], ["O", 0.0652, 0.7105, 0.8829], ["N", 0.1798, 0.5148, 0.7227], ["O", 0.4832, 0.6932, 0.9718], ["Al", 0.8032, 0.3151, 0.7182], ["O", 0.2638, 0.0592, 0.803], ["O", 0.6709, 0.1908, 0.9192], ["P", 0.5318, 0.1506, 0.6928], ["O", 0.075, 0.1924, 0.881], ["P", 0.1614, 0.7, 0.6441], ["Al", 0.2622, 0.0198, 0.6556], ["Al", 0.1065, 0.5929, 0.8002], ["Al", 0.804, 0.3213, 0.6553], ["O", 0.2903, 0.2327, 0.8568], ["O", 0.5331, 0.6201, 0.912], ["O", 0.4363, 0.4372, 0.9589], ["Al", 0.9453, 0.2171, 0.8981], ["P", 0.1992, 0.1677, 0.8831], ["N", 0.0185, 0.4988, 0.7672], ["P", 0.3471, 0.614, 0.7295], ["P", 0.6517, 0.6419, 0.843], ["O", 0.2638, 0.5453, 0.9365], ["O", 0.8669, 0.229, 0.6334], ["O", 0.9706, 0.9495, 0.9609], ["O", 0.7883, 0.6921, 0.6367], ["O", 0.7151, 0.3562, 0.746], ["O", 0.4918, 0.4579, 0.6327], ["N", 0.1999, 0.8548, 0.6347], ["Al", 0.6034, 0.8512, 0.8206], ["Al", 0.9662, 0.289, 0.8406], ["O", 0.4748, 0.0012, 0.9601], ["N", 0.7744, 0.8269, 0.9238], ["P", 0.856, 0.8517, 0.6493], ["Al", 0.4107, 0.3518, 0.8332], ["Al", 0.0211, 0.2722, 0.655], ["O", 0.3199, 0.3386, 0.6829], ["O", 0.8632, 0.0892, 0.9238], ["Al", 0.1432, 0.3385, 0.8029], ["O", 0.1506, 0.6866, 0.6765], ["N", 0.5423, 0.8484, 0.6781], ["Al", 0.5347, 0.2884, 0.7446], ["O", 0.7755, 0.6265, 0.8325], ["O", 0.1453, 0.0105, 0.8825], ["P", 0.0651, 0.4023, 0.7487], ["O", 0.7807, 0.9805, 0.8207], ["O", 0.9153, 0.5076, 0.7147], ["N", 0.3482, 0.9671, 0.9107], ["N", 0.9318, 0.2734, 0.7332], ["Al", 0.4341, 0.5824, 0.9427], ["O", 0.455, 0.1496, 0.7681], ["O", 0.3207, 0.3775, 0.8053], ["O", 0.5422, 0.8521, 0.7853], ["P", 0.6802, 0.699, 0.8989], ["Al", 0.918, 0.6274, 0.9034], ["P", 0.4146, 0.932, 0.8367], ["Al", 0.5617, 0.913, 0.7139], ["Al", 0.8907, 0.087, 0.7393], ["O", 0.1729, 0.3331, 0.6332], ["Al", 0.3051, 0.975, 0.9478], ["O", 0.5675, 0.3433, 0.9222], ["O", 0.1701, 0.8394, 0.9646], ["O", 0.0443, 0.496, 0.962], ["P", 0.5823, 0.8646, 0.6476], ["P", 0.4072, 0.7483, 0.7709], ["O", 0.717, 0.3437, 0.9619], ["Al", 0.8764, 0.5231, 0.7521], ["O", 0.2671, 0.9058, 0.8474], ["O", 0.7219, 0.9835, 0.7293], ["O", 0.9823, 0.9426, 0.63], ["O", 0.0159, 0.5877, 0.6307], ["Al", 0.4632, 0.4378, 0.704], ["O", 0.5099, 0.0417, 0.715], ["O", 0.0095, 0.1339, 0.6735], ["N", 0.9726, 0.9081, 0.8126], ["Al", 0.4042, 0.2908, 0.9373], ["O", 0.2825, 0.2426, 0.9098], ["P", 0.4246, 0.136, 0.7996]]}, "structure_after_r2scan": {"lattice_angstrom": [[9.567, 5.524, 0.0], [-9.567, 5.524, 0.0], [0.0, 0.0, 47.178]], "sites_fractional": [["Ga", 0.0059, 0.5154, 0.5938], ["Ga", 0.1727, 0.8398, 0.595], ["Ga", 0.996, 0.997, 0.5924], ["Ga", 0.1648, 0.3364, 0.5939], ["Ga", 0.3385, 0.6719, 0.5977], ["Ga", 0.3309, 0.1672, 0.5939], ["Ga", 0.4983, 0.5004, 0.5947], ["Ga", 0.6555, 0.8288, 0.5943], ["Ga", 0.5061, 0.9984, 0.5946], ["Ga", 0.6695, 0.3406, 0.5956], ["Ga", 0.8352, 0.6719, 0.5942], ["Ga", 0.8339, 0.1721, 0.5953], ["N", 0.1733, 0.6747, 0.5799], ["N", 0.3406, 0.006, 0.5816], ["N", 0.1625, 0.1669, 0.5806], ["N", 0.3335, 0.5028, 0.5821], ["N", 0.4963, 0.8344, 0.5786], ["N", 0.5005, 0.3335, 0.5812], ["N", 0.6663, 0.6672, 0.5813], ["N", 0.8288, 0.0019, 0.5817], ["N", 0.6682, 0.1733, 0.5823], ["N", 0.8331, 0.5053, 0.581], ["N", 0.0021, 0.8325, 0.5801], ["N", 0.001, 0.3418, 0.5815], ["Ga", 0.1686, 0.6682, 0.5397], ["Ga", 0.3346, 0.0003, 0.54], ["Ga", 0.1663, 0.1669, 0.5394], ["Ga", 0.3336, 0.5018, 0.5403], ["Ga", 0.4984, 0.8328, 0.5388], ["Ga", 0.5004, 0.3332, 0.5399], ["Ga", 0.6665, 0.6668, 0.5397], ["Ga", 0.8321, 0.0004, 0.54], ["Ga", 0.6665, 0.1675, 0.5403], ["Ga", 0.8334, 0.5007, 0.5396], ["Ga", 0.0007, 0.8323, 0.5392], ["Ga", 0.0003, 0.3349, 0.5399], ["N", 0.0, 0.5, 0.5261], ["N", 0.1667, 0.8333, 0.5261], ["N", 0.0, 0.0, 0.5261], ["N", 0.1667, 0.3333, 0.5261], ["N", 0.3333, 0.6667, 0.5261], ["N", 0.3333, 0.1667, 0.5261], ["N", 0.5, 0.5, 0.5261], ["N", 0.6667, 0.8333, 0.5261], ["N", 0.5, 0.0, 0.5261], ["N", 0.6667, 0.3333, 0.5261], ["N", 0.8333, 0.6667, 0.5261], ["N", 0.8333, 0.1667, 0.5261], ["Ga", 0.0, 0.5, 0.4846], ["Ga", 0.1667, 0.8333, 0.4846], ["Ga", 0.0, 0.0, 0.4846], ["Ga", 0.1667, 0.3333, 0.4846], ["Ga", 0.3333, 0.6667, 0.4846], ["Ga", 0.3333, 0.1667, 0.4846], ["Ga", 0.5, 0.5, 0.4846], ["Ga", 0.6667, 0.8333, 0.4846], ["Ga", 0.5, 0.0, 0.4846], ["Ga", 0.6667, 0.3333, 0.4846], ["Ga", 0.8333, 0.6667, 0.4846], ["Ga", 0.8333, 0.1667, 0.4846], ["N", 0.1667, 0.6667, 0.471], ["N", 0.3333, 1.0, 0.471], ["N", 0.1667, 0.1667, 0.471], ["N", 0.3333, 0.5, 0.471], ["N", 0.5, 0.8333, 0.471], ["N", 0.5, 0.3333, 0.471], ["N", 0.6667, 0.6667, 0.471], ["N", 0.8333, 1.0, 0.471], ["N", 0.6667, 0.1667, 0.471], ["N", 0.8333, 0.5, 0.471], ["N", 0.0, 0.8333, 0.471], ["N", 1.0, 0.3333, 0.471], ["Ga", 0.1667, 0.6667, 0.4296], ["Ga", 0.3333, 1.0, 0.4296], ["Ga", 0.1667, 0.1667, 0.4296], ["Ga", 0.3333, 0.5, 0.4296], ["Ga", 0.5, 0.8333, 0.4296], ["Ga", 0.5, 0.3333, 0.4296], ["Ga", 0.6667, 0.6667, 0.4296], ["Ga", 0.8333, 1.0, 0.4296], ["Ga", 0.6667, 0.1667, 0.4296], ["Ga", 0.8333, 0.5, 0.4296], ["Ga", 0.0, 0.8333, 0.4296], ["Ga", 1.0, 0.3333, 0.4296], ["N", 0.0, 0.5, 0.416], ["N", 0.1667, 0.8333, 0.416], ["N", 0.0, 0.0, 0.416], ["N", 0.1667, 0.3333, 0.416], ["N", 0.3333, 0.6667, 0.416], ["N", 0.3333, 0.1667, 0.416], ["N", 0.5, 0.5, 0.416], ["N", 0.6667, 0.8333, 0.416], ["N", 0.5, 0.0, 0.416], ["N", 0.6667, 0.3333, 0.416], ["N", 0.8333, 0.6667, 0.416], ["N", 0.8333, 0.1667, 0.416], ["Ga", 0.0, 0.5, 0.3745], ["Ga", 0.1667, 0.8333, 0.3745], ["Ga", 0.0, 0.0, 0.3745], ["Ga", 0.1667, 0.3333, 0.3745], ["Ga", 0.3333, 0.6667, 0.3745], ["Ga", 0.3333, 0.1667, 0.3745], ["Ga", 0.5, 0.5, 0.3745], ["Ga", 0.6667, 0.8333, 0.3745], ["Ga", 0.5, 0.0, 0.3745], ["Ga", 0.6667, 0.3333, 0.3745], ["Ga", 0.8333, 0.6667, 0.3745], ["Ga", 0.8333, 0.1667, 0.3745], ["N", 0.1667, 0.6667, 0.3609], ["N", 0.3333, 1.0, 0.3609], ["N", 0.1667, 0.1667, 0.3609], ["N", 0.3333, 0.5, 0.3609], ["N", 0.5, 0.8333, 0.3609], ["N", 0.5, 0.3333, 0.3609], ["N", 0.6667, 0.6667, 0.3609], ["N", 0.8333, 1.0, 0.3609], ["N", 0.6667, 0.1667, 0.3609], ["N", 0.8333, 0.5, 0.3609], ["N", 0.0, 0.8333, 0.3609], ["N", 1.0, 0.3333, 0.3609], ["H", 0.3333, 1.0, 0.3393], ["H", 0.1667, 0.1667, 0.3393], ["H", 0.3333, 0.5, 0.3393], ["H", 0.5, 0.8333, 0.3393], ["H", 0.6667, 0.6667, 0.3393], ["H", 0.6667, 0.1667, 0.3393], ["H", 0.8333, 0.5, 0.3393], ["H", 0.0, 0.8333, 0.3393], ["H", 1.0, 0.3333, 0.3393], ["Ga", 0.0059, 0.4988, 0.9997], ["Ga", 0.168, 0.8286, 0.0019], ["Ga", 0.9967, 0.9897, 0.0001], ["Ga", 0.1611, 0.3269, 0.0007], ["Ga", 0.3482, 0.6694, 0.0009], ["Ga", 0.333, 0.161, 0.9999], ["Ga", 0.492, 0.494, 0.9981], ["Ga", 0.6506, 0.8234, 0.9965], ["Ga", 0.4978, 0.9992, 0.9989], ["Ga", 0.6726, 0.3331, 0.9997], ["Ga", 0.8297, 0.6658, 0.0024], ["Ga", 0.8293, 0.1552, 0.0052], ["N", 0.1738, 0.6618, 0.0135], ["N", 0.335, 0.0001, 0.0148], ["N", 0.1641, 0.1607, 0.0123], ["N", 0.3274, 0.4915, 0.0139], ["N", 0.5027, 0.8415, 0.0151], ["N", 0.5029, 0.3313, 0.0121], ["N", 0.6584, 0.6611, 0.0133], ["N", 0.8322, 0.9906, 0.0142], ["N", 0.6663, 0.1641, 0.0133], ["N", 0.8388, 0.5011, 0.0129], ["N", 0.9993, 0.8282, 0.0149], ["N", 0.9944, 0.3269, 0.0141], ["Ga", 0.1684, 0.6663, 0.0548], ["Ga", 0.3342, 0.0003, 0.0552], ["Ga", 0.1663, 0.1655, 0.0545], ["Ga", 0.3331, 0.4993, 0.055], ["Ga", 0.5011, 0.8353, 0.0553], ["Ga", 0.5004, 0.3337, 0.0542], ["Ga", 0.6645, 0.6664, 0.0545], ["Ga", 0.8329, 0.997, 0.0553], ["Ga", 0.6649, 0.1656, 0.0552], ["Ga", 0.8345, 0.5004, 0.0548], ["Ga", 0.0002, 0.833, 0.0556], ["Ga", 0.0, 0.3335, 0.0555], ["N", 0.0, 0.5, 0.0686], ["N", 0.1667, 0.8333, 0.0686], ["N", 0.0, 0.0, 0.0686], ["N", 0.1667, 0.3333, 0.0686], ["N", 0.3333, 0.6667, 0.0686], ["N", 0.3333, 0.1667, 0.0686], ["N", 0.5, 0.5, 0.0686], ["N", 0.6667, 0.8333, 0.0686], ["N", 0.5, 0.0, 0.0686], ["N", 0.6667, 0.3333, 0.0686], ["N", 0.8333, 0.6667, 0.0686], ["N", 0.8333, 0.1667, 0.0686], ["Ga", 0.0, 0.5, 0.1101], ["Ga", 0.1667, 0.8333, 0.1101], ["Ga", 0.0, 0.0, 0.1101], ["Ga", 0.1667, 0.3333, 0.1101], ["Ga", 0.3333, 0.6667, 0.1101], ["Ga", 0.3333, 0.1667, 0.1101], ["Ga", 0.5, 0.5, 0.1101], ["Ga", 0.6667, 0.8333, 0.1101], ["Ga", 0.5, 0.0, 0.1101], ["Ga", 0.6667, 0.3333, 0.1101], ["Ga", 0.8333, 0.6667, 0.1101], ["Ga", 0.8333, 0.1667, 0.1101], ["N", 0.1667, 0.6667, 0.1237], ["N", 0.3333, 1.0, 0.1237], ["N", 0.1667, 0.1667, 0.1237], ["N", 0.3333, 0.5, 0.1237], ["N", 0.5, 0.8333, 0.1237], ["N", 0.5, 0.3333, 0.1237], ["N", 0.6667, 0.6667, 0.1237], ["N", 0.8333, 1.0, 0.1237], ["N", 0.6667, 0.1667, 0.1237], ["N", 0.8333, 0.5, 0.1237], ["N", 0.0, 0.8333, 0.1237], ["N", 1.0, 0.3333, 0.1237], ["Ga", 0.1667, 0.6667, 0.1652], ["Ga", 0.3333, 1.0, 0.1652], ["Ga", 0.1667, 0.1667, 0.1652], ["Ga", 0.3333, 0.5, 0.1652], ["Ga", 0.5, 0.8333, 0.1652], ["Ga", 0.5, 0.3333, 0.1652], ["Ga", 0.6667, 0.6667, 0.1652], ["Ga", 0.8333, 1.0, 0.1652], ["Ga", 0.6667, 0.1667, 0.1652], ["Ga", 0.8333, 0.5, 0.1652], ["Ga", 0.0, 0.8333, 0.1652], ["Ga", 1.0, 0.3333, 0.1652], ["N", 0.0, 0.5, 0.1787], ["N", 0.1667, 0.8333, 0.1787], ["N", 0.0, 0.0, 0.1787], ["N", 0.1667, 0.3333, 0.1787], ["N", 0.3333, 0.6667, 0.1787], ["N", 0.3333, 0.1667, 0.1787], ["N", 0.5, 0.5, 0.1787], ["N", 0.6667, 0.8333, 0.1787], ["N", 0.5, 0.0, 0.1787], ["N", 0.6667, 0.3333, 0.1787], ["N", 0.8333, 0.6667, 0.1787], ["N", 0.8333, 0.1667, 0.1787], ["Ga", 0.0, 0.5, 0.2202], ["Ga", 0.1667, 0.8333, 0.2202], ["Ga", 0.0, 0.0, 0.2202], ["Ga", 0.1667, 0.3333, 0.2202], ["Ga", 0.3333, 0.6667, 0.2202], ["Ga", 0.3333, 0.1667, 0.2202], ["Ga", 0.5, 0.5, 0.2202], ["Ga", 0.6667, 0.8333, 0.2202], ["Ga", 0.5, 0.0, 0.2202], ["Ga", 0.6667, 0.3333, 0.2202], ["Ga", 0.8333, 0.6667, 0.2202], ["Ga", 0.8333, 0.1667, 0.2202], ["N", 0.1667, 0.6667, 0.2338], ["N", 0.3333, 1.0, 0.2338], ["N", 0.1667, 0.1667, 0.2338], ["N", 0.3333, 0.5, 0.2338], ["N", 0.5, 0.8333, 0.2338], ["N", 0.5, 0.3333, 0.2338], ["N", 0.6667, 0.6667, 0.2338], ["N", 0.8333, 1.0, 0.2338], ["N", 0.6667, 0.1667, 0.2338], ["N", 0.8333, 0.5, 0.2338], ["N", 0.0, 0.8333, 0.2338], ["N", 1.0, 0.3333, 0.2338], ["H", 0.3333, 1.0, 0.2554], ["H", 0.1667, 0.1667, 0.2554], ["H", 0.3333, 0.5, 0.2554], ["H", 0.5, 0.8333, 0.2554], ["H", 0.6667, 0.6667, 0.2554], ["H", 0.6667, 0.1667, 0.2554], ["H", 0.8333, 0.5, 0.2554], ["H", 0.0, 0.8333, 0.2554], ["H", 1.0, 0.3333, 0.2554], ["Al", 0.5259, 0.0151, 0.9221], ["O", 0.57, 0.9748, 0.6303], ["Al", 0.2055, 0.8757, 0.8867], ["O", 0.8003, 0.6888, 0.9645], ["Al", 0.0601, 0.5259, 0.6974], ["O", 0.0386, 0.3694, 0.9172], ["O", 0.9827, 0.7735, 0.9272], ["O", 0.9761, 0.3859, 0.6721], ["N", 0.0854, 0.4332, 0.8227], ["O", 0.5098, 0.725, 0.6257], ["O", 0.2528, 0.6452, 0.6339], ["Al", 0.3409, 0.4054, 0.7683], ["O", 0.739, 0.8886, 0.6376], ["Al", 0.8864, 0.7016, 0.8038], ["N", 0.4832, 0.0352, 0.8143], ["O", 0.6192, 0.4978, 0.6866], ["O", 0.5332, 0.4854, 0.8523], ["P", 0.7422, 0.951, 0.9322], ["P", 0.9159, 0.0049, 0.8065], ["O", 0.1252, 0.3166, 0.962], ["O", 0.8358, 0.4466, 0.9168], ["P", 0.0079, 0.007, 0.6901], ["O", 0.8371, 0.6206, 0.7718], ["N", 0.6857, 0.7447, 0.8679], ["P", 0.7021, 0.331, 0.9301], ["N", 0.1489, 0.3298, 0.7654], ["Al", 0.1341, 0.8946, 0.8194], ["O", 0.8626, 0.2263, 0.8691], ["O", 0.7539, 0.6075, 0.9007], ["O", 0.9087, 0.0322, 0.7753], ["N", 0.8789, 0.8565, 0.6802], ["O", 0.3349, 0.1415, 0.9605], ["O", 0.0139, 0.1613, 0.8204], ["N", 0.3997, 0.7703, 0.7363], ["O", 0.7217, 0.9502, 0.9644], ["O", 0.4825, 0.2362, 0.7096], ["N", 0.3823, 0.5831, 0.7627], ["O", 0.2929, 0.1587, 0.6326], ["O", 0.4925, 0.2677, 0.8147], ["Al", 0.6494, 0.502, 0.6519], ["O", 0.6003, 0.6789, 0.8175], ["N", 0.6921, 0.2294, 0.6865], ["O", 0.7084, 0.386, 0.6357], ["O", 0.0554, 0.7128, 0.811], ["P", 0.8938, 0.8114, 0.9447], ["O", 0.2826, 0.7187, 0.7899], ["N", 0.4728, 0.8298, 0.8468], ["O", 0.6094, 0.9161, 0.9161], ["O", 0.9988, 0.0309, 0.7214], ["P", 0.1173, 0.431, 0.9443], ["O", 0.4516, 0.3843, 0.7445], ["O", 0.4336, 0.0862, 0.6669], ["O", 0.4303, 0.574, 0.7091], ["Al", 0.319, 0.32, 0.6482], ["O", 0.1463, 0.0114, 0.6829], ["O", 0.0681, 0.7054, 0.8837], ["N", 0.1747, 0.5045, 0.7231], ["O", 0.4837, 0.6897, 0.9721], ["Al", 0.7996, 0.3027, 0.7189], ["O", 0.2609, 0.0498, 0.8038], ["O", 0.6715, 0.1882, 0.9189], ["P", 0.5269, 0.1423, 0.6931], ["O", 0.0751, 0.1828, 0.8826], ["P", 0.1515, 0.6933, 0.6446], ["Al", 0.2574, 0.0146, 0.6561], ["Al", 0.105, 0.5818, 0.8004], ["Al", 0.7983, 0.312, 0.6559], ["O", 0.2884, 0.2248, 0.8571], ["O", 0.5391, 0.6201, 0.913], ["O", 0.4335, 0.4333, 0.9592], ["Al", 0.9486, 0.2147, 0.898], ["P", 0.2004, 0.1603, 0.8836], ["N", 0.0145, 0.4857, 0.7678], ["P", 0.3427, 0.6025, 0.7295], ["P", 0.6514, 0.6314, 0.8433], ["O", 0.2658, 0.5454, 0.9366], ["O", 0.8625, 0.2219, 0.6335], ["O", 0.9759, 0.9496, 0.9607], ["O", 0.7833, 0.6813, 0.6365], ["O", 0.7113, 0.3425, 0.7468], ["O", 0.4875, 0.4505, 0.633], ["N", 0.1961, 0.8502, 0.6351], ["Al", 0.6001, 0.8376, 0.8203], ["Al", 0.9618, 0.2801, 0.8401], ["O", 0.4789, 0.0004, 0.9601], ["N", 0.7815, 0.8291, 0.923], ["P", 0.8465, 0.8412, 0.6483], ["Al", 0.4107, 0.3423, 0.8336], ["Al", 0.0165, 0.266, 0.6554], ["O", 0.3172, 0.325, 0.6834], ["O", 0.8649, 0.0916, 0.9246], ["Al", 0.1427, 0.3283, 0.8035], ["O", 0.1389, 0.6781, 0.6768], ["N", 0.5362, 0.8351, 0.6784], ["Al", 0.5321, 0.2799, 0.7453], ["O", 0.7757, 0.6163, 0.8332], ["O", 0.1479, 0.0035, 0.8834], ["P", 0.0619, 0.3905, 0.7493], ["O", 0.7768, 0.968, 0.821], ["O", 0.9098, 0.4959, 0.7156], ["N", 0.3514, 0.9613, 0.9107], ["N", 0.9293, 0.2622, 0.7335], ["Al", 0.4353, 0.5804, 0.9426], ["O", 0.4507, 0.1421, 0.7688], ["O", 0.3207, 0.3666, 0.8056], ["O", 0.5401, 0.838, 0.7852], ["P", 0.6843, 0.6956, 0.899], ["Al", 0.9211, 0.6233, 0.904], ["P", 0.4117, 0.9169, 0.8363], ["Al", 0.5549, 0.9031, 0.714], ["Al", 0.8836, 0.0757, 0.7399], ["O", 0.1689, 0.3268, 0.6336], ["Al", 0.3086, 0.9716, 0.9474], ["O", 0.5724, 0.3436, 0.9245], ["O", 0.1769, 0.8352, 0.9647], ["O", 0.0463, 0.4959, 0.9616], ["P", 0.5668, 0.851, 0.6476], ["P", 0.4044, 0.7361, 0.7708], ["O", 0.725, 0.3353, 0.9626], ["Al", 0.8726, 0.5108, 0.753], ["O", 0.2663, 0.8954, 0.8474], ["O", 0.7151, 0.9794, 0.7292], ["O", 0.9733, 0.9343, 0.6295], ["O", 0.0059, 0.586, 0.6305], ["Al", 0.4603, 0.4266, 0.7045], ["O", 0.4972, 0.0273, 0.7142], ["O", 0.0008, 0.1254, 0.6736], ["N", 0.9703, 0.8975, 0.8129], ["Al", 0.4052, 0.2876, 0.9376], ["O", 0.2871, 0.2377, 0.9099], ["P", 0.4212, 0.124, 0.8003]]}, "definitions": "The barrier for holes is the channel's valence edge less the insulator's, and that for electrons is the insulator's conduction edge less the channel's. By our own rule, the glass's valence edge passes over one filled level for every 20 anions, which in oxides usually puts it 0.2 to 0.7 eV under the highest, and with nitrogen can put it further. Its conduction edge passes over up to as many empty levels that are spread over fewer than ten atoms.", "run_times": ["r²SCAN and HSE06 on the channel's crystal (4 atoms): 11 s on 16 vCPUs (Intel Xeon).", "melt, quench and vibrations of the glass with PET-MAD, 6 runs (123 atoms): 1,930 to 3,199 s each on 4 vCPUs (AMD EPYC).", "r²SCAN relaxation of the glass in the DFT code, 4 runs (123 atoms): 199 to 381 s each on 16 vCPUs (Intel Xeon).", "levels of the glass in the DFT code, once with HSE06 and twice with dielectric-dependent PBE0, 4 runs (123 atoms): 286 to 351 s each on 16 vCPUs (Intel Xeon).", "r²SCAN relaxation of the glass in the DFT code, with no result, 2 runs: 347 to 522 s each on 16 vCPUs (Intel Xeon).", "melt and quench of the insulator on the channel with PET-MAD, 10 runs (299 atoms): 943 to 1,891 s each on 16 vCPUs (AMD EPYC, Intel Xeon).", "r²SCAN relaxation of the stack in the DFT code, 10 runs (389 atoms): 384 to 1,148 s each on 16 vCPUs (Intel Xeon)."]}